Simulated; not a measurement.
{"formula": "CaTaIr", "space_group": "P4/nmm", "property": "relaxed structure and formation energy", "method": {"name": "r²SCAN", "program": "dft", "known_error": "On alloys and other crystals with few anions or none in our tests, it missed measured formation enthalpies by 0.05 eV per atom and volumes by 1.5% on average. Its competing phases and elements may have used any of our builds. Put on one zero, their energies agreed within 0.13 meV per atom in nine of ten, but about one magnetic run in fifty ended in another state."}, "notes": ["A learned potential took the relaxation's first steps, and DFT finished it. No distortion of lower symmetry was looked for, except any that an order of spins or orbitals brings, so the crystal may be unstable against one.", "The values with spin–orbit coupling rest on a further run, with no atom moved. All the others leave it out.", "The hull is built from a list of measured and predicted phases of these elements, in the same method. Most of those were relaxed by a learned potential and then loosely by DFT, which in a few left the potential's cell as it was.", "In our tests the cohesive energies of 22 transition metals missed by 0.4 eV per atom on average, and a compound carries its elements' errors in proportion.", "The states at the Fermi level are averaged over about 0.1 eV.", "The formation energy is relative to fcc Ca, bcc Ta and fcc Ir.", "Our list of phases has no other structure of this formula, so none was compared."], "structure": {"origin_choice": 2, "cell": {"a": 4.476, "c": 7.026}, "sites": [["Ca", "2c", 0.25, 0.25, 0.3629], ["Ta", "2a", 0.75, 0.25, 0], ["Ir", "2c", 0.25, 0.25, 0.8233]], "relaxed_in": "r²SCAN", "before_relaxation": {"source": "a calculated one from the Alexandria database", "space_group": "P4/nmm", "origin_choice": 2, "cell": {"a": 4.504, "c": 7.035}, "sites": [["Ca", "2c", 0.25, 0.25, 0.3623], ["Ta", "2a", 0.75, 0.25, 0], ["Ir", "2c", 0.25, 0.25, 0.8221]]}}, "values": {"formation_energy_eV_per_atom": -0.5, "energy_above_hull_meV_per_atom": 13, "cohesive_energy_eV_per_atom": 6.22, "band_gap_eV": 0.0, "states_at_fermi_level_per_eV_per_atom": 0.6, "unenhanced_sommerfeld_coefficient_mJ_per_K2_per_mol_of_atoms": 1.42, "density_g_per_cm3": 9.75, "volume_Å3_per_atom": 23.46, "magnetic_order": "none", "formation_energy_with_spin_orbit_eV_per_atom": -0.505, "band_gap_with_spin_orbit_eV": 0.0, "states_at_fermi_level_with_spin_orbit_per_eV_per_atom": 0.7, "dimensions_of_bonding": 3, "is_polar": false, "nearest_neighbours_Å": {"Ta–Ir": 2.56, "Ca–Ir": 3.23}, "neighbours": {"Ca": "5 Ir (1 at 3.23 and 4 at 3.42 Å), 4 Ta at 3.39 Å and 4 Ca at 3.71 Å", "Ta": "4 Ir at 2.56 Å, 4 Ta at 3.16 Å and 4 Ca at 3.39 Å [distorted cuboctahedron]", "Ir": "4 Ta at 2.56 Å and 5 Ca (1 at 3.23 and 4 at 3.42 Å)"}, "lowest_mixture_of_other_formulas": [{"formula": "CaTa2Ir2", "space_group": "I4/mmm", "share_of_atoms": 0.641, "formation_energy_eV_per_atom": -0.604, "structure_is_from": "OQMD"}, {"formula": "Ca4Ir", "space_group": "I4_1/amd", "share_of_atoms": 0.256, "formation_energy_eV_per_atom": -0.276, "structure_is_by_analogy": true}, {"formula": "Ta3Ir", "space_group": "Pm-3n", "share_of_atoms": 0.103, "formation_energy_eV_per_atom": -0.542, "structure_is_by_analogy": true}], "energy_above_that_mixture_meV_per_atom": 13}, "notes_on_the_results": {"notes": ["The relaxed crystal is itself among the listed phases, one built by analogy with a form of CaHfIr.", "No lower state came from starting with parallel or opposed spins."]}, "run_times": {"relaxation_and_ground_state": ["The learned potential PET-MAD, first guess at the structure, which DFT may not use (6 atoms): 12 s on 4 vCPUs (AMD EPYC).", "r²SCAN single point, 12 runs: from 6 s (6 atoms, 256 k-points, light settings) to 24 s (12 atoms, 128 k-points, spin-polarised, light settings) on 4 vCPUs (AMD EPYC), summing to 2.9 min.", "r²SCAN relaxation (6 atoms, 256 k-points, 6 steps): 12 s on 4 vCPUs (AMD EPYC).", "r²SCAN single point with band energies (6 atoms, 300 k-points, bands at 160 k-points): 14 s on 4 vCPUs (AMD EPYC).", "r²SCAN single point with density of states (6 atoms, 128 k-points, 1,024-point k-mesh for the density of states): 15 s on 4 vCPUs (AMD EPYC).", "r²SCAN+SOC single point with density of states (6 atoms, 128 k-points, 1,024-point k-mesh for the density of states): 15 s on 16 vCPUs (AMD EPYC).", "Together these used 19 vCPU-minutes."]}}